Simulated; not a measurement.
{"material": "amorphous Si₀.₇Zr₀.₃O₂ on Si", "family": "amorphous insulators on silicon, germanium and other cubic channels", "design": {"channel": "Si", "host": "Si", "guest": "Zr", "share": 0.3, "nitrogen": 0}, "what": "one cell of amorphous Si₀.₇Zr₀.₃O₂", "formula": "Zr11O74Si26", "method": "Quenched from the melt with the learned potential PET-MAD, which also gave the vibrations, and relaxed with its cell in r²SCAN (our DFT code). The gap with vibrations is from one snapshot, so its difference from the gap at rest is noisy. A gap is at Γ. It passes over one filled level for every 20 anions, and up to as many empty ones that are spread over fewer than ten atoms. The optical permittivity is from r²SCAN in VASP.", "check_against_measurements": {"summary": "This method failed its check, against internal photoemission from one group on 12 channels and photoemission from seven groups on silicon. Between channels, a change in the insulator's conduction edge over the channel's valence edge was 0.68 eV off (root mean square), where 0.5 was allowed and predicting no change gives 0.70. A change of insulator was 0.69 eV off for electrons, against 0.64, and 0.87 for holes, against 0.92. Without silica, both were about twice as far off as predicting no change. Against internal photoemission, the conduction edges of insulators other than silica lay 0.5 eV too low on silicon, on average, and 0.5 eV too high on germanium. Barriers for holes were 0.7 eV too high on average, and Al₂O₃'s and HfO₂'s on silicon 0.9 to 2.3 eV too high. Nine of the alloy channels weren't compared, SiGe among them. The channel's gap, which the barrier for electrons subtracts, is unchecked, as are the density, the permittivity and the bonds.", "properties": {}}, "caveats": ["By our own rule, a cell is partly crystallised if its cations' strongest Bragg peak is over half a perfect crystal's. Glassy ones have 0.15 to 0.4 of it, and some lie between.", "The hybrid's gaps of these glasses can miss those of real films by about 2 eV either way. Silica's is 9.9 eV against a measured 8.9 (Afanas'ev and Stesmans, 2000)."], "quench_ps": 13.8, "partly_crystallised": false, "density_g_cm3": 3.156, "optical_permittivity_zz": 2.754, "gap_ev": {"r2scan": 5.131, "hse06": 6.315, "dielectric_dependent_pbe0": 8.211, "dielectric_dependent_pbe0_with_vibrations": 7.758}, "cations": {"Si": {"anions_around": 4.0, "median_bond_angstrom": 1.624}, "Zr": {"anions_around": 6.091, "median_bond_angstrom": 2.104}}, "largest_force_left_ev_angstrom": 0.047, "structure_from_learned_potential": {"lattice_angstrom": [[11.559, 0.0, 0.0], [0.0, 11.559, 0.0], [0.0, 0.0, 11.559]], "sites_fractional": [["Zr", 0.9217, 0.7002, 0.1783], ["O", 0.8175, 0.0829, 0.2386], ["O", 0.0353, 0.9119, 0.4883], ["Si", 0.699, 0.1424, 0.2842], ["Si", 0.3701, 0.308, 0.8334], ["Zr", 0.9331, 0.9509, 0.3507], ["O", 0.0803, 0.1463, 0.9555], ["Si", 0.8726, 0.4869, 0.3625], ["Si", 0.1492, 0.7885, 0.033], ["O", 0.1514, 0.3128, 0.5762], ["Si", 0.5384, 0.3174, 0.2174], ["O", 0.2249, 0.7593, 0.9172], ["O", 0.3304, 0.3716, 0.7127], ["Si", 0.7776, 0.8669, 0.0569], ["Si", 0.3024, 0.5544, 0.4057], ["Si", 0.2816, 0.3646, 0.5815], ["O", 0.5985, 0.2401, 0.557], ["O", 0.038, 0.7086, 0.0481], ["Si", 0.5269, 0.7882, 0.7027], ["O", 0.0632, 0.2873, 0.7803], ["O", 0.0307, 0.8309, 0.7052], ["O", 0.8769, 0.8757, 0.1553], ["O", 0.5136, 0.6606, 0.1249], ["Si", 0.1914, 0.147, 0.2284], ["O", 0.9269, 0.2677, 0.6004], ["O", 0.6207, 0.7917, 0.8085], ["Si", 0.9209, 0.3928, 0.0205], ["O", 0.433, 0.6094, 0.4204], ["O", 0.1103, 0.9236, 0.0215], ["O", 0.3547, 0.2737, 0.5064], ["O", 0.4035, 0.9586, 0.204], ["O", 0.7895, 0.4686, 0.7091], ["O", 0.8347, 0.487, 0.502], ["O", 0.4151, 0.6391, 0.8998], ["Zr", 0.6133, 0.6196, 0.2731], ["Zr", 0.4512, 0.5193, 0.021], ["O", 0.4668, 0.0799, 0.6249], ["O", 0.5744, 0.481, 0.5422], ["O", 0.2621, 0.0275, 0.8857], ["O", 0.307, 0.4508, 0.314], ["Si", 0.0381, 0.3334, 0.6527], ["O", 0.6181, 0.0657, 0.3693], ["O", 0.8446, 0.3556, 0.9083], ["O", 0.0416, 0.7988, 0.2824], ["Zr", 0.6168, 0.88, 0.4301], ["Si", 0.8191, 0.6189, 0.9414], ["O", 0.6334, 0.6834, 0.4573], ["O", 0.7947, 0.9178, 0.9281], ["O", 0.1861, 0.2881, 0.2133], ["O", 0.4206, 0.856, 0.9799], ["Si", 0.172, 0.0452, 0.991], ["O", 0.6543, 0.3124, 0.7969], ["O", 0.4541, 0.3907, 0.9078], ["Si", 0.3418, 0.9732, 0.3259], ["O", 0.6539, 0.9084, 0.1008], ["O", 0.711, 0.5347, 0.9011], ["Zr", 0.4701, 0.1568, 0.4666], ["O", 0.0093, 0.4716, 0.6539], ["O", 0.9884, 0.0536, 0.6573], ["O", 0.2438, 0.8778, 0.3499], ["O", 0.2841, 0.1051, 0.3282], ["O", 0.7344, 0.4765, 0.3237], ["O", 0.5417, 0.3173, 0.3593], ["Si", 0.3627, 0.7668, 0.8935], ["O", 0.4279, 0.1829, 0.8027], ["O", 0.7517, 0.6867, 0.2315], ["O", 0.8087, 0.8603, 0.7155], ["O", 0.622, 0.208, 0.1837], ["O", 0.9541, 0.3739, 0.3592], ["Si", 0.8849, 0.5281, 0.6271], ["Si", 0.9093, 0.7625, 0.7222], ["Si", 0.7432, 0.4124, 0.8292], ["Zr", 0.9272, 0.2281, 0.2791], ["O", 0.4329, 0.9788, 0.4309], ["O", 0.3046, 0.4687, 0.0935], ["Si", 0.1803, 0.7708, 0.2874], ["Zr", 0.5012, 0.8415, 0.1302], ["O", 0.2328, 0.0898, 0.109], ["Si", 0.8942, 0.1299, 0.5854], ["O", 0.76, 0.248, 0.3587], ["Si", 0.2965, 0.3755, 0.1975], ["O", 0.2271, 0.7662, 0.1525], ["O", 0.2523, 0.2879, 0.9089], ["O", 0.8929, 0.6666, 0.6205], ["Si", 0.7151, 0.9009, 0.8128], ["O", 0.0557, 0.3749, 0.9872], ["O", 0.5599, 0.4466, 0.1635], ["Si", 0.0671, 0.9423, 0.6212], ["O", 0.4967, 0.6626, 0.649], ["O", 0.2742, 0.4963, 0.5297], ["O", 0.2153, 0.654, 0.3588], ["O", 0.6364, 0.0141, 0.8012], ["O", 0.7878, 0.8884, 0.4054], ["O", 0.7665, 0.1179, 0.638], ["O", 0.5685, 0.8681, 0.5979], ["Zr", 0.6758, 0.3668, 0.4692], ["O", 0.895, 0.317, 0.1333], ["O", 0.5473, 0.7964, 0.2989], ["O", 0.9145, 0.1046, 0.4468], ["Si", 0.5337, 0.6114, 0.5241], ["Zr", 0.6123, 0.1616, 0.7168], ["Si", 0.114, 0.2747, 0.9082], ["O", 0.9456, 0.588, 0.3073], ["O", 0.0604, 0.1076, 0.2634], ["O", 0.8915, 0.5345, 0.0347], ["O", 0.3991, 0.8337, 0.7625], ["O", 0.4051, 0.2856, 0.1845], ["O", 0.8926, 0.6773, 0.8368], ["O", 0.2036, 0.9778, 0.6475], ["O", 0.784, 0.724, 0.0264], ["Zr", 0.3426, 0.0177, 0.7378]]}, "structure_after_r2scan": {"lattice_angstrom": [[11.425, -0.069, -0.029], [-0.069, 11.458, 0.147], [-0.029, 0.147, 11.728]], "sites_fractional": [["Zr", 0.9185, 0.7061, 0.1761], ["O", 0.8232, 0.0856, 0.2451], ["O", 0.0416, 0.9131, 0.4964], ["Si", 0.7024, 0.1429, 0.2872], ["Si", 0.3723, 0.3105, 0.8307], ["Zr", 0.9403, 0.9535, 0.3602], ["O", 0.0766, 0.1482, 0.9557], ["Si", 0.8733, 0.4939, 0.3676], ["Si", 0.1501, 0.7874, 0.0332], ["O", 0.1556, 0.3001, 0.59], ["Si", 0.5389, 0.3167, 0.2193], ["O", 0.2257, 0.7575, 0.92], ["O", 0.3405, 0.3763, 0.7086], ["Si", 0.774, 0.8677, 0.0459], ["Si", 0.2985, 0.5513, 0.4018], ["Si", 0.2842, 0.3612, 0.5826], ["O", 0.6037, 0.2334, 0.553], ["O", 0.0389, 0.7041, 0.0517], ["Si", 0.524, 0.7827, 0.698], ["O", 0.0475, 0.2954, 0.7847], ["O", 0.0337, 0.8331, 0.712], ["O", 0.876, 0.8773, 0.1403], ["O", 0.5074, 0.661, 0.1262], ["Si", 0.1906, 0.1451, 0.2295], ["O", 0.9244, 0.2703, 0.5996], ["O", 0.6207, 0.7817, 0.8014], ["Si", 0.9189, 0.3929, 0.0249], ["O", 0.4309, 0.6063, 0.4188], ["O", 0.1085, 0.922, 0.0188], ["O", 0.3567, 0.2738, 0.5063], ["O", 0.4064, 0.9628, 0.203], ["O", 0.8063, 0.4674, 0.7183], ["O", 0.8331, 0.4928, 0.5053], ["O", 0.4177, 0.6373, 0.8995], ["Zr", 0.6089, 0.6193, 0.2726], ["Zr", 0.4545, 0.5173, 0.0208], ["O", 0.4643, 0.0788, 0.6246], ["O", 0.572, 0.4757, 0.5431], ["O", 0.2622, 0.0321, 0.8902], ["O", 0.3065, 0.4509, 0.3098], ["Si", 0.0377, 0.3341, 0.6536], ["O", 0.6205, 0.0645, 0.3714], ["O", 0.8357, 0.3494, 0.921], ["O", 0.0409, 0.8057, 0.2796], ["Zr", 0.6175, 0.8768, 0.4286], ["Si", 0.8145, 0.6189, 0.9401], ["O", 0.6323, 0.6819, 0.4571], ["O", 0.7909, 0.9185, 0.9176], ["O", 0.1821, 0.2875, 0.2133], ["O", 0.4238, 0.8571, 0.9748], ["Si", 0.1694, 0.0471, 0.9917], ["O", 0.6553, 0.3122, 0.79], ["O", 0.4561, 0.389, 0.9098], ["Si", 0.3455, 0.9728, 0.3236], ["O", 0.6514, 0.9108, 0.092], ["O", 0.707, 0.5325, 0.8974], ["Zr", 0.4688, 0.1536, 0.4668], ["O", 0.0192, 0.4746, 0.6403], ["O", 0.9946, 0.0571, 0.6602], ["O", 0.2454, 0.8765, 0.3475], ["O", 0.288, 0.1055, 0.3267], ["O", 0.7343, 0.4791, 0.3275], ["O", 0.5417, 0.3169, 0.359], ["Si", 0.3645, 0.7652, 0.8928], ["O", 0.4295, 0.1846, 0.8018], ["O", 0.7474, 0.6862, 0.225], ["O", 0.8078, 0.8621, 0.7106], ["O", 0.6242, 0.2092, 0.1869], ["O", 0.9558, 0.3807, 0.3665], ["Si", 0.8912, 0.5305, 0.6268], ["Si", 0.9093, 0.7647, 0.7241], ["Si", 0.7447, 0.4103, 0.8313], ["Zr", 0.9321, 0.2335, 0.2878], ["O", 0.435, 0.9747, 0.4296], ["O", 0.3038, 0.4679, 0.0903], ["Si", 0.1795, 0.7718, 0.2841], ["Zr", 0.4983, 0.8431, 0.1283], ["O", 0.2268, 0.0892, 0.1113], ["Si", 0.8957, 0.13, 0.5893], ["O", 0.7625, 0.25, 0.3599], ["Si", 0.295, 0.376, 0.1963], ["O", 0.2294, 0.7691, 0.1522], ["O", 0.2488, 0.2915, 0.8986], ["O", 0.896, 0.6702, 0.6237], ["Si", 0.7104, 0.8975, 0.8047], ["O", 0.0543, 0.377, 0.9878], ["O", 0.5627, 0.4469, 0.1638], ["Si", 0.0724, 0.9447, 0.6273], ["O", 0.4901, 0.6581, 0.6437], ["O", 0.2667, 0.4908, 0.5235], ["O", 0.2109, 0.6518, 0.3549], ["O", 0.6221, 0.0055, 0.7956], ["O", 0.7908, 0.8854, 0.4029], ["O", 0.7688, 0.1116, 0.6451], ["O", 0.5686, 0.8653, 0.595], ["Zr", 0.6774, 0.3672, 0.4691], ["O", 0.899, 0.3217, 0.1423], ["O", 0.5478, 0.7964, 0.2958], ["O", 0.9151, 0.1054, 0.4536], ["Si", 0.5312, 0.6073, 0.5229], ["Zr", 0.6124, 0.1604, 0.7144], ["Si", 0.1087, 0.2788, 0.9068], ["O", 0.9447, 0.5984, 0.3115], ["O", 0.0607, 0.1042, 0.2727], ["O", 0.8872, 0.5345, 0.0336], ["O", 0.3985, 0.8289, 0.7611], ["O", 0.4039, 0.2851, 0.1861], ["O", 0.8919, 0.6802, 0.839], ["O", 0.2098, 0.9802, 0.6537], ["O", 0.7748, 0.723, 0.0205], ["Zr", 0.3476, 0.0182, 0.7469]]}, "run_times": ["r²SCAN and HSE06 on the channel's crystal in our DFT code (8 atoms): 26 s on 16 vCPUs (Intel Xeon).", "melt, quench and vibrations of the glass with PET-MAD, 6 runs (111 atoms): 1,100 to 2,789 s each on 4 vCPUs (AMD EPYC, Intel Xeon).", "r²SCAN relaxation of the glass in our DFT code, 6 runs (111 atoms): 137 to 367 s each on 16 vCPUs (AMD EPYC, Intel Xeon).", "levels of the glass in our DFT code, once with HSE06 and twice with dielectric-dependent PBE0, 6 runs (111 atoms): 236 to 490 s each on 16 vCPUs (AMD EPYC, Intel Xeon).", "melt and quench of the insulator on the channel with PET-MAD, 10 runs (224 atoms): 1,197 to 2,901 s each on 16 vCPUs (AMD EPYC, Intel Xeon).", "r²SCAN relaxation of the stack in our DFT code, 10 runs (224 atoms): 91 to 194 s each on 16 vCPUs (AMD EPYC, Intel Xeon)."]}